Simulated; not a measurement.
{"material": "amorphous SiO₂/largely crystalline HfO₂ with an oxide layer of 75% Ho and 25% Ti", "family": "dipole layers between amorphous silica and largely crystalline hafnia", "design": {"dopant": "Ti", "codopant": "Ho", "share": 75}, "added_cations_1e14_per_cm2": {"Ho": 5.44, "Ti": 1.81}, "method": "Learned potentials made this structure. NEP89 quenched the two films, and PET-MAD relaxed them, and then, with every mass set to 25 u, melted the middle of the stack at 5000 K, held it at 3200 K for 4.5 ps, cooled it to 1400 K in 9 ps and then to 100 K, and relaxed it. r²SCAN in our DFT code at 500 eV (PAW, Γ point, dipole correction) then relaxed it for up to 12 steps, towards 0.12 eV/Å. Atoms tagged 0 stayed where the potentials put them, and those tagged 2 moved as one body. The undoped stacks' and crystalline oxides' values were calculated beforehand in our DFT code, with the same PAW files. A threshold shift is the vacuum step of a blank, which is the same stack with a layer of HfO₂, less this stack's. The learned potential is poor for open 4f shells, so it melted Y in place of Ho, and only the DFT relaxation tells the two apart. There Ho is trivalent, with its 4f electrons held in the core, so their levels are left out of the gap.", "check_against_measurements": "This method missed its check: for six elements, differences between mean shifts were 0.32 V off, where 0.25 was allowed and predicting no change gives 0.44. That supports a large change's direction, and not its size. The other quantities are unchecked. No measured shift was compared for Ho. Measured with Ti alone, in other stacks: about +0.25 V for 1 nm of its oxide (Maeng et al., Applied Physics Letters 96, 082905, 2010).", "limits": "There is no silicon channel, gate metal or fixed charge, and the layer was put at the interface by hand. The potentials have no explicit long-range electrostatics. PET-MAD's energies favour large dipoles more than r²SCAN's do, so it probably exaggerates differences between layers. The slab's free faces can set its gap. The melt's height is fixed by an assumed volume for each oxide, which the added thickness mostly repeats.", "note": "This is one small glass. Its step scatters from glass to glass by 0.6 to 1.2 V, depending on the layer, so only the mean of many is a prediction. A state's shares are as our DFT code divides it among the atoms, and another division would give other shares.", "caution": "Some of these results are doubtful; see the notes after them.", "zero_of_the_shifts": "The blank only adds HfO₂ to HfO₂, which should shift nothing, yet its vacuum step lies 0.26 ± 0.05 V from that of the stack with no layer, for an unknown cause. So the zero of these shifts is unsure by about that much, and those from the blank were mostly more negative than the measured ones. This layer's mean shift is negative from the blank and positive from the stack with no layer, so the calculation doesn't show which way it moves a threshold.", "threshold_shift_of_all_cells_V": {"mean": -0.199, "standard_error": 0.074, "cells": 127, "mean_from_the_stack_with_no_layer": 0.061}, "r2SCAN": {"vacuum_step_hafnia_less_silica_eV": -0.924, "slab_gap_eV": 2.942, "highest_filled_state_shares": {"O": 0.96, "Si": 0.0, "Hf": 0.04, "Ho": 0.0, "Ti": 0.0}, "lowest_empty_state_shares": {"O": 0.21, "Si": 0.0, "Hf": 0.05, "Ho": 0.0, "Ti": 0.74}, "threshold_shift_V": -0.221, "largest_force_left_eV_per_angstrom": 1.04, "dopants": {"Ho": {"effective_coordination_number": 5.22, "oxygen_bond_angstrom": 2.266, "share_of_its_oxygens_on_Si": 0.52, "share_of_its_oxygens_on_Hf": 0.59}, "Ti": {"effective_coordination_number": 4.67, "oxygen_bond_angstrom": 1.938, "share_of_its_oxygens_on_Si": 0.0, "share_of_its_oxygens_on_Hf": 1.0}}, "Si_O_Si_bridges": 41, "oxygens_on_one_Si": 13, "O_O_bonds": 0}, "structure_from_the_learned_potentials": {"cell_angstrom": [10.5, 10.5, 29.0], "elements": "O O O O O O O O O Si O O Si Si O Si Si Si O O O O O O O Si O O O O O Si O O O O O O O O O O Si Si Si O Si O O O Si O O O Si Si O O Si Si Si O Si O Si Si O O Si O Si Si O Hf O O Hf Hf Hf O O Hf Hf O O O O Hf O O O O Hf Hf Hf Hf Hf O O O O Hf Hf O O O Hf O Hf O O O Hf Hf O O Hf O O Hf O Hf O O O Hf Hf O O O O O O Hf O O O O O O O O O O O O Ho Ho O O O O Ho Ho O Ti O Ho O Ti O O O Ho O", "tags": "011011101101010001010010001001110010000111001101111111010001000001001111211122121221111211221111112221122222122211212222221212211111221222121111111111111111111111111", "positions_angstrom": [[2.528, 2.356, 7.786], [2.628, 7.892, 11.055], [9.754, 0.154, 10.712], [9.384, 2.866, 5.513], [9.56, 7.433, 14.009], [3.65, 3.901, 12.156], [7.946, 0.727, 12.677], [5.701, 1.542, 8.171], [4.235, 2.087, 10.229], [2.48, 8.522, 9.562], [9.777, 0.232, 5.783], [0.544, 6.463, 11.622], [1.121, 2.605, 8.56], [10.498, 1.544, 11.248], [4.651, 5.591, 5.243], [5.046, 5.304, 8.398], [5.757, 1.38, 6.558], [10.125, 9.47, 9.688], [10.267, 6.33, 7.599], [9.28, 2.602, 11.377], [6.161, 8.542, 7.901], [0.676, 4.146, 8.403], [5.264, 6.628, 12.455], [8.3, 8.687, 6.231], [2.06, 7.514, 8.384], [2.782, 2.344, 6.167], [5.031, 9.073, 13.41], [6.246, 7.569, 5.458], [6.214, 5.723, 7.366], [9.528, 8.077, 10.314], [1.25, 9.571, 9.594], [1.55, 7.587, 12.255], [2.756, 3.814, 5.479], [6.211, 10.37, 6.084], [6.831, 2.087, 10.562], [10.495, 1.789, 7.718], [9.468, 9.701, 8.237], [2.093, 6.323, 6.074], [4.251, 1.66, 5.945], [3.93, 9.115, 9.171], [1.085, 2.108, 10.124], [5.948, 8.585, 10.738], [6.706, 8.83, 6.404], [8.045, 3.649, 6.1], [5.839, 8.088, 12.308], [3.864, 9.683, 15.626], [3.29, 5.213, 6.062], [8.464, 6.143, 11.975], [0.64, 1.127, 12.671], [4.868, 6.647, 9.293], [5.094, 8.744, 15.033], [5.605, 4.035, 9.218], [7.374, 8.2, 13.005], [2.25, 7.029, 13.588], [1.117, 7.121, 7.113], [7.778, 2.145, 11.926], [1.428, 1.684, 5.518], [7.371, 4.934, 5.271], [9.78, 4.975, 8.365], [3.836, 2.434, 11.726], [6.162, 5.963, 5.76], [6.855, 2.518, 6.123], [9.676, 9.382, 6.666], [8.59, 4.231, 7.539], [10.389, 1.69, 6.087], [5.302, 8.224, 9.264], [3.717, 4.89, 7.592], [0.492, 8.458, 6.421], [8.189, 6.797, 13.419], [9.304, 5.42, 9.808], [5.662, 2.442, 9.517], [9.596, 6.545, 10.909], [3.485, 9.118, 23.757], [1.177, 3.123, 15.474], [1.941, 3.205, 19.215], [6.439, 7.908, 18.402], [1.736, 2.717, 23.326], [1.737, 7.966, 23.324], [6.824, 3.523, 14.875], [6.988, 6.677, 23.693], [8.903, 9.967, 18.202], [3.485, 5.302, 22.226], [5.236, 7.965, 23.325], [2.234, 0.279, 17.781], [1.411, 8.263, 16.151], [6.886, 2.484, 20.015], [7.724, 1.483, 17.596], [10.49, 0.052, 22.226], [8.908, 3.484, 19.069], [2.058, 5.632, 18.008], [10.484, 3.868, 23.75], [5.235, 9.432, 21.937], [1.678, 1.233, 19.469], [5.278, 1.276, 19.638], [5.235, 6.738, 19.574], [10.138, 8.75, 17.198], [6.828, 3.958, 18.662], [6.786, 5.432, 20.002], [10.487, 6.678, 23.693], [3.487, 1.428, 23.699], [1.737, 4.181, 21.935], [6.872, 9.761, 17.787], [2.839, 9.012, 17.386], [8.738, 9.436, 21.933], [1.738, 1.455, 21.745], [8.739, 6.707, 21.739], [8.736, 2.715, 23.319], [10.487, 9.12, 23.751], [8.646, 1.402, 19.516], [6.983, 3.866, 23.746], [5.233, 1.453, 21.739], [6.987, 1.426, 23.69], [0.212, 4.135, 18.502], [1.824, 6.804, 19.638], [5.236, 6.704, 21.741], [0.01, 1.885, 17.848], [5.234, 2.716, 23.32], [8.736, 4.185, 21.932], [8.742, 1.456, 21.737], [10.486, 5.301, 22.224], [1.739, 6.703, 21.741], [6.986, 0.05, 22.224], [10.45, 0.522, 20.132], [3.486, 3.869, 23.752], [9.093, 7.228, 16.796], [6.985, 5.302, 22.224], [3.486, 0.051, 22.23], [0.24, 5.54, 19.957], [2.321, 1.516, 15.108], [9.666, 2.433, 15.279], [3.525, 5.519, 20.096], [3.458, 0.496, 20.138], [1.739, 9.43, 21.933], [8.738, 7.968, 23.321], [5.082, 5.432, 18.004], [3.486, 6.676, 23.696], [10.486, 1.427, 23.696], [5.234, 4.183, 21.93], [2.845, 3.473, 16.772], [6.987, 9.118, 23.75], [6.944, 0.022, 19.904], [5.095, 0.175, 17.898], [6.496, 9.067, 15.874], [7.478, 5.816, 14.464], [4.87, 2.892, 18.441], [4.855, 7.179, 15.385], [0.618, 6.364, 15.188], [2.358, 10.471, 13.634], [7.171, 3.245, 12.931], [9.707, 10.16, 15.644], [0.876, 9.004, 12.685], [6.251, 1.765, 15.438], [6.822, 6.562, 16.453], [9.327, 9.802, 13.334], [1.042, 8.383, 18.674], [3.405, 4.368, 18.237], [3.608, 7.921, 18.937], [3.916, 5.471, 13.685], [0.157, 4.592, 16.593], [9.29, 1.274, 16.554], [3.745, 1.164, 12.617], [1.675, 4.589, 14.368], [7.325, 4.413, 16.777], [4.301, 1.741, 16.233], [4.992, 4.091, 14.982]]}, "structure_after_r2SCAN": {"cell_angstrom": [10.5, 10.5, 29.0], "elements": "O O O O O O O O O Si O O Si Si O Si Si Si O O O O O O O Si O O O O O Si O O O O O O O O O O Si Si Si O Si O O O Si O O O Si Si O O Si Si Si O Si O Si Si O O Si O Si Si O Hf O O Hf Hf Hf O O Hf Hf O O O O Hf O O O O Hf Hf Hf Hf Hf O O O O Hf Hf O O O Hf O Hf O O O Hf Hf O O Hf O O Hf O Hf O O O Hf Hf O O O O O O Hf O O O O O O O O O O O O Ho Ho O O O O Ho Ho O Ti O Ho O Ti O O O Ho O", "tags": "011011101101010001010010001001110010000111001101111111010001000001001111211122121221111211221111112221122222122211212222221212211111221222121111111111111111111111111", "positions_angstrom": [[2.528, 2.356, 7.786], [2.606, 7.959, 11.051], [9.74, 0.216, 10.71], [9.384, 2.866, 5.513], [9.496, 7.623, 13.967], [3.452, 3.957, 12.03], [7.868, 0.962, 12.616], [5.701, 1.542, 8.171], [4.16, 2.088, 10.188], [2.461, 8.553, 9.545], [9.777, 0.232, 5.783], [0.533, 6.572, 11.575], [1.121, 2.605, 8.56], [10.414, 1.65, 11.218], [4.651, 5.591, 5.243], [5.046, 5.304, 8.398], [5.757, 1.38, 6.558], [10.116, 9.517, 9.689], [10.267, 6.33, 7.599], [9.215, 2.722, 11.174], [6.161, 8.542, 7.901], [0.676, 4.146, 8.403], [5.268, 6.691, 12.304], [8.3, 8.687, 6.231], [2.06, 7.514, 8.384], [2.782, 2.344, 6.167], [4.875, 9.144, 13.198], [6.246, 7.569, 5.458], [6.214, 5.723, 7.366], [9.485, 8.147, 10.307], [1.233, 9.608, 9.568], [1.482, 7.732, 12.233], [2.756, 3.814, 5.479], [6.211, 10.37, 6.084], [6.789, 2.051, 10.452], [10.495, 1.789, 7.718], [9.468, 9.701, 8.237], [2.093, 6.323, 6.074], [4.251, 1.66, 5.945], [3.903, 9.134, 9.117], [1.097, 2.13, 10.146], [5.952, 8.661, 10.642], [6.706, 8.83, 6.404], [8.045, 3.649, 6.1], [5.784, 8.183, 12.194], [3.437, 9.587, 15.327], [3.29, 5.213, 6.062], [8.433, 6.272, 11.944], [0.395, 1.339, 12.731], [4.848, 6.661, 9.272], [4.757, 8.776, 14.796], [5.569, 4.044, 9.234], [7.302, 8.358, 12.921], [2.163, 7.161, 13.578], [1.117, 7.121, 7.113], [7.717, 2.312, 11.768], [1.428, 1.684, 5.518], [7.371, 4.934, 5.271], [9.78, 4.975, 8.365], [3.577, 2.475, 11.608], [6.162, 5.963, 5.76], [6.855, 2.518, 6.123], [9.676, 9.382, 6.666], [8.59, 4.231, 7.539], [10.389, 1.69, 6.087], [5.27, 8.241, 9.22], [3.717, 4.89, 7.592], [0.492, 8.458, 6.421], [8.15, 6.986, 13.352], [9.313, 5.456, 9.803], [5.59, 2.45, 9.489], [9.582, 6.611, 10.881], [2.753, 9.406, 23.413], [0.692, 3.305, 15.074], [1.203, 3.492, 18.642], [5.86, 8.116, 18.172], [1.004, 3.006, 22.983], [1.005, 8.255, 22.98], [6.974, 3.878, 14.556], [6.256, 6.966, 23.349], [8.207, 10.336, 17.756], [2.754, 5.591, 21.882], [4.505, 8.254, 22.981], [1.295, 0.553, 17.469], [1.0, 8.746, 15.897], [6.137, 2.778, 19.803], [6.824, 1.796, 17.542], [9.758, 0.341, 21.882], [8.224, 3.75, 18.924], [1.509, 6.121, 17.504], [9.752, 4.156, 23.406], [4.503, 9.721, 21.593], [0.952, 1.546, 19.133], [4.595, 1.561, 19.278], [4.559, 6.992, 19.259], [9.67, 9.197, 16.896], [6.167, 4.198, 18.397], [6.104, 5.697, 19.707], [9.755, 6.967, 23.349], [2.756, 1.716, 23.355], [1.005, 4.47, 21.591], [6.209, 9.983, 17.602], [2.409, 9.499, 17.186], [8.007, 9.725, 21.589], [1.007, 1.744, 21.401], [8.008, 6.996, 21.395], [8.004, 3.004, 22.976], [9.755, 9.408, 23.407], [7.962, 1.707, 19.232], [6.252, 4.154, 23.402], [4.501, 1.742, 21.395], [6.256, 1.715, 23.346], [-0.575, 4.367, 18.111], [1.14, 7.099, 19.268], [4.504, 6.993, 21.398], [-0.967, 2.192, 17.464], [4.503, 3.005, 22.976], [8.004, 4.473, 21.588], [8.01, 1.745, 21.393], [9.754, 5.59, 21.881], [1.007, 6.992, 21.398], [6.255, 0.338, 21.88], [9.747, 0.789, 19.788], [2.755, 4.157, 23.409], [8.701, 7.582, 16.639], [6.254, 5.59, 21.881], [2.755, 0.339, 21.886], [-0.407, 5.805, 19.532], [2.137, 1.851, 15.008], [8.9, 2.887, 14.978], [2.808, 5.781, 19.727], [2.736, 0.822, 19.764], [1.007, 9.719, 21.589], [8.006, 8.257, 22.977], [4.47, 5.686, 17.69], [2.754, 6.965, 23.353], [9.755, 1.715, 23.353], [4.502, 4.471, 21.586], [2.462, 4.02, 16.245], [6.255, 9.406, 23.406], [6.215, 0.278, 19.633], [4.321, 0.283, 17.597], [6.064, 9.247, 15.696], [7.37, 6.015, 14.358], [4.276, 3.136, 17.986], [4.69, 7.187, 15.074], [0.565, 6.585, 15.193], [2.077, 10.643, 13.718], [7.112, 3.543, 12.605], [9.179, 10.598, 15.325], [0.793, 9.16, 12.594], [6.403, 2.108, 15.237], [6.583, 6.836, 16.311], [9.16, 9.948, 13.182], [0.411, 8.737, 18.449], [2.784, 4.747, 17.825], [2.994, 8.244, 18.679], [3.832, 5.64, 13.425], [-0.284, 4.768, 16.208], [8.27, 1.611, 16.158], [3.415, 1.237, 12.538], [1.125, 4.719, 13.956], [6.97, 4.732, 16.644], [4.208, 2.476, 15.75], [4.896, 4.236, 14.662]]}, "notes_on_the_results": {"known_limit": "Where our DFT code holds a lanthanide's 4f shell in the core, it uses pslibrary's PAW files with an added f projector. That projector was set by agreement with VASP, so a repeat in VASP isn't wholly independent. "}, "run_times": ["melt and quench of 2 cells with the learned potential PET-MAD, 64 runs (165 atoms): 2,099 to 6,058 s each on 4 vCPUs (AMD EPYC, Intel Xeon).", "r²SCAN relaxation in our DFT code, 128 runs (165 atoms): 140 to 911 s each on 16 vCPUs (AMD EPYC, Intel Xeon).", "HSE06 single point in our DFT code, 4 runs (165 atoms): 481 to 736 s each on 16 vCPUs (AMD EPYC)."]}